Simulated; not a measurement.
{"formula": "BiInS3", "space_group": "Pnma", "property": "self-trapping of a carrier as a small polaron", "of": {"carrier": "electron"}, "method": {"name": "r²SCAN+rVV10 supercell at one k-point, searched from several distortions in PBEsol, with the carrier's self-interaction avoided by taking its energy from an orbital of the distorted, neutral cell and its forces from a run with a twentieth of it", "program": "VASP 6.6.1, with our DFT code for the permittivities", "known_error": "In 34 cases in oxides and halides, of which only three were free holes, it agreed with measurement on whether a carrier traps itself."}, "notes": ["A starting distortion around a single atom was calculated for Bi and In, and for no other element.", "Only a few of the crystal's bonds and sites were distorted, so a trap elsewhere isn't ruled out.", "The values leave out spin–orbit coupling.", "The remaining notes are on the crystal's structure and ground state.", "Without spin–orbit coupling, the gap in r²SCAN+rVV10 of a compound of Pb, Bi or Po can be far wider than the real one, as it is in PbTe and Bi₂Te₃.", "With spin–orbit coupling a gap in r²SCAN+rVV10 is usually too narrow, so it needn't be nearer the real one than the gap without."], "caution": "The crystal's structure or ground state is in some doubt; see the notes after the results.", "structure": {"cell": {"a": 9.333, "b": 3.903, "c": 13.11}, "sites": [["Bi", "4c", 0.0166, 0.25, 0.155], ["In", "4c", 0.1571, 0.25, 0.5428], ["S", "4c", 0.1605, 0.25, 0.9776], ["S", "4c", 0.3053, 0.25, 0.7095], ["S", "4c", 0.4965, 0.25, 0.1153]], "relaxed_in": "r²SCAN+rVV10", "starting_structure": "a calculated one from the Alexandria database"}, "values": {"trapping_energy_eV": 0.0}, "ground_state": {"method": "r²SCAN+rVV10", "program": "our DFT code", "energy_above_hull_meV_per_atom": 0, "magnetic_order": "none"}, "notes_on_the_results": {"notes": ["The supercell has 60 atoms, and its images lie 10.1 Å apart. In that cell, at one mean-value k-point, away from Γ, VASP relaxed four starting distortions with PBEsol, in which none bound the electron, and then the likeliest of them with r²SCAN+rVV10. In r²SCAN+rVV10, at that k-point, the undistorted cell's lowest empty orbital is 49% on Bi, 34% on S and 17% on In, counting only what lies within spheres about the atoms, which would miss much of it if it is s-like.", "No self-trapped electron was found. From the likeliest starting structure it spread too far to count as localised in both functionals, even when the forces that it exerts on the atoms were artificially increased. So the trapping energy is given as 0. A large polaron, wider than the cell, isn't ruled out.", "The remaining notes are on the crystal's structure and ground state.", "Learned potentials relaxed some other structures of this formula and put them higher, and DFT didn't calculate them, so one may still be lower."]}, "run_times": {"this_property": ["Our DFT code, r²SCAN single point, 2 runs (20 atoms): 10 s (20 k-points) and 20 s (84 k-points) on 4 vCPUs (AMD EPYC).", "Our DFT code, r²SCAN single point with band energies, 2 runs (20 atoms, 20 k-points): 10 s (bands at 32 k-points) and 13 s (bands at 67 k-points) on 16 vCPUs (AMD EPYC).", "Our DFT code, r²SCAN single point with band energies, 2 runs (20 atoms, 20 k-points): 15 s (bands at 10 k-points) and 16 s (bands at 17 k-points) on 4 vCPUs (AMD EPYC).", "Our DFT code, r²SCAN DFPT Γ-point phonons, permittivity and Born charges with their ground state (20 atoms, 36 k-points, further k-points of its own for the field's response): 70 s on 16 vCPUs (AMD EPYC).", "pydefect, finite-size charge corrections: 3 s on 4 vCPUs (AMD EPYC)."]}}